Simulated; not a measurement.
{"formula": "Na2LiTlF6", "space_group": "P2_1/c", "property": "orbital make-up of the electronic states", "method": {"name": "r²SCAN, with Löwdin's projections of the states", "program": "our DFT code", "known_error": "In our tests on 61 crystals, our DFT code and VASP agreed within 0.05 eV on a centre and 1 point on a share nine times in ten, but another choice of orbitals often changes a share by 10 to 60% of itself, and typically moves a centre by 0.1 eV, or by 0.3 for an early metal's d and 0.7 for a metal's p."}, "notes": ["Our DFT code projects the states on free atoms' orbitals, made orthogonal by Löwdin's method, and our own script averages over energy, so counts and shares are approximate.", "A shell's centre is the mean energy of the middle 80% of its filled states, over all its element's atoms, and its marks are the means around their 10% and 90% points. Its count includes its share of the bonds, so a formally empty shell has one too.", "What a shell has below the lowest energy that is counted, as in the 2s bands of N, O and F, is left out, so its count can be short.", "Energies are from the valence-band top, and states are counted down to −12 eV, or −17 for Tl 6s. A shell may have gaps between its marks, so its centre is a mean and needn't be a level. Weight in a distant band can pull a mark far out, and the centre too.", "The shares of the highest filled and the lowest empty state are means over any states that are degenerate with them. Those within 0.3 eV can differ, since a flatter band nearby can outweigh that state.", "The rest of the states lies in shells that aren't named, such as most elements' outer s, or in no orbital, as between the atoms. Most metals' empty p shells aren't projected on, so their neighbours' counts and shares take in part of that weight.", "These states are calculated without spin–orbit coupling, which would split Tl 6p.", "The remaining notes are on the crystal's structure and ground state.", "The gap of a halide in r²SCAN is typically 25 to 35% too narrow, by our tests."], "structure": {"cell": {"a": 5.465, "b": 5.669, "c": 9.528, "beta": 122.05}, "sites": [["Na", "4e", 0.2109, 0.0651, 0.7411], ["Li", "2a", 0, 0, 0], ["Tl", "2d", 0.5, 0, 0.5], ["F", "4e", 0.1198, 0.2073, 0.4358], ["F", "4e", 0.2198, 0.694, 0.4268], ["F", "4e", 0.3796, 0.058, 0.246]], "relaxed_in": "r²SCAN", "starting_structure": "a calculated one from the Alexandria database"}, "values": {"filled_shells": {"Tl 6s": {"electrons_per_atom": 0.6, "centre_eV": -4.35, "lower_mark_eV": -4.4, "upper_mark_eV": -4.3}, "Tl 6p": {"electrons_per_atom": 0.5, "centre_eV": -2.18, "lower_mark_eV": -2.6, "upper_mark_eV": -1.3}, "F 2p": {"electrons_per_atom": 5.7, "centre_eV": -1.17, "lower_mark_eV": -2.8, "upper_mark_eV": -0.3}}, "shares_within_0.3_eV_of_the_valence_band_top_percent": {"F 2p": 91, "the rest": 9}, "shares_within_0.3_eV_of_the_conduction_band_bottom_percent": {"Tl 6s": 40, "F 2p": 27, "the rest": 33}, "shares_of_the_highest_filled_state_percent": {"F 2p": 91, "the rest": 9}, "shares_of_the_lowest_empty_state_percent": {"Tl 6s": 37, "F 2p": 24, "the rest": 39}}, "ground_state": {"method": "r²SCAN", "program": "our DFT code", "energy_above_hull_meV_per_atom": 28, "magnetic_order": "none"}, "run_times": {"this_property": ["Our DFT code, r²SCAN single point with density of states (20 atoms, 75 k-points, 700-point k-mesh for the density of states): 46 s on 16 vCPUs (Intel Xeon)."]}}